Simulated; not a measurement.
{"formula": "MgAuGa5", "space_group": "P4/mmm", "property": "Bader charges", "method": {"name": "r²SCAN, with Bader's analysis of the density", "program": "our DFT code", "known_error": "In our tests on over 100 crystals, our DFT code's and VASP's mean charges of an element differed by 0.01 e in the median, and by about 0.3 e at most, in perchlorates, where our DFT code's match a calculation with all the electrons."}, "notes": ["Sites are numbered by element in the order of the structure's list, and are given only where an element's atoms differ by 0.05 e or more.", "A Bader charge is not an oxidation state: in a salt it's usually smaller, and in an alloy it also counts how the atoms share the space.", "Our own script averages the atoms' charges, and gives any maximum of the density on a bond between two like atoms of a non-metal or metalloid to those atoms.", "Electrons between the atoms, as in an electride, count as an atom's unless the density has a maximum there.", "The values leave out spin–orbit coupling."], "values": {"mean_charges_e": {"Mg": 1.58, "Au": -1.07, "Ga": -0.1}, "charges_of_unlike_sites_e": {"Ga1": -0.38, "Ga2": -0.03}, "mean_basin_volumes_Å3": {"Mg": 6.3, "Au": 24.0, "Ga": 19.9}}, "structure": {"cell": {"a": 4.379, "c": 6.782}, "sites": [["Mg", "1a", 0, 0, 0], ["Au", "1b", 0, 0, 0.5], ["Ga", "1c", 0.5, 0.5, 0], ["Ga", "4i", 0, 0.5, 0.2754]], "relaxed_in": "r²SCAN", "starting_structure": "a calculated one from the Alexandria database"}, "ground_state": {"method": "r²SCAN", "program": "our DFT code", "energy_above_hull_meV_per_atom": 148, "magnetic_order": "none"}, "run_times": {"this_property": ["Our DFT code, r²SCAN single point with Bader charges (7 atoms, 640 k-points): 16 s on 4 vCPUs (AMD EPYC)."]}}